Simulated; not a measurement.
{"reaction": "CuCp(C2Me2) → CuCp + butyne", "what": "Loss of C2Me2 from (2-butyne)(cyclopentadienyl)copper as a neutral molecule, in the gas", "ligands": {"Cp": "cyclopentadienyl", "C2Me2": "2-butyne"}, "about": "Each species is calculated as one uncharged molecule in vacuum, in its lowest form found, whatever its form in a real solid, liquid or vapour. Molecules are chosen to fill series, and some have never been made.", "series": ["Loss of L from CuCpL as a neutral molecule, in the gas", "Loss of C2Me2 from Cu(C2Me2)Z as a neutral molecule, in the gas"], "method": {"program": "The DFT code, in Gaussian basis sets, with all electrons and scalar relativity (X2C).", "structures": "Shapes, conformers and spins were searched with the learned potential OrbMol-v2. The lowest few of each spin were then relaxed in PBE0-D3(BJ), which also gave the harmonic vibrations. That used x2c-TZVPPall on C and H, and the energies' basis on other atoms.", "energies": "Single points on those structures, each with a search for lower electronic states, in x2c-TZVPPall (quadruple zeta from K on) with added diffuse functions, and with no counterpoise correction. Open shells are unrestricted, and so is a singlet where that lowers it. Each species has the spin that is lowest in ωB97M-V, which is the main method. ωB97M(2) is a double hybrid. Its second-order term can fail badly for a partly filled d shell, above all in the first row.", "CCSD(T)": "On restricted Hartree–Fock orbitals, in x2c-TZVPPall, plus MP2's change on going to x2c-QZVPPall with added diffuse functions. Hf to Hg instead have cc-pwCVTZ-PP and cc-pwCVQZ-PP, with core potentials. The valence is correlated, with any shells just under it, and the rest is frozen. It isn't extrapolated to a complete basis.", "thermal_terms": "An ideal gas at 1 bar, of rigid rotors with PBE0-D3(BJ)'s unscaled harmonic vibrations. The entropy of modes under about 100 cm⁻¹ is damped by Grimme's formula. Only one conformer counts, so entropies and free energies of floppy molecules are rough. All the methods share these terms, and the spin–orbit shift.", "charges_and_bond_orders": "Intrinsic charges and spin populations come from the DFT code's own form of intrinsic atomic orbitals, and bond orders are Wiberg–Mayer indices in similar orbitals.", "spin_orbit_coupling": "Only degenerate radicals' first-order lowering is counted, from their PBE0 orbitals, or for a free atom from the DFT code's built-in PBE atom."}, "check_against_measurements": "On 25 measured binding enthalpies of neutral ligands (mostly CO on transition metals, and amines and ethers on group 13), ωB97M-V is off by a mean of 13 kJ/mol (12%), and misses the marks that were set beforehand. Its changes between like molecules are 52% off, and 23 of the 27 clear ones have the right sign. The other methods' mean errors are PBE0-D3(BJ) 14% (a miss), r²SCAN-D4 17% (a miss), ωB97M(2) 27% (a miss), CCSD(T) 9.9% on 18. CCSD(T)'s leaves out 2 cases with a free Cu atom or opposed spins, withheld by a rule made after this check showed that such values can be far off.", "check_of_the_search": "Of 139 random reactions that were searched again, with 2.5 times the effort and other random starts, 0 of 263 species and 2 of 32 saddles came out over 4 kJ/mol lower. The largest fall in a barrier was 41 kJ/mol (13%). The reaction enthalpies moved by a mean of 0.1 kJ/mol (0.04%). That leaves out 1 whose repeat hadn't ended.", "doubts": ["Some of these results are doubtful; see the notes after them."], "products_less_reactants": {"enthalpy_at_298_K_kJ_per_mol": {"ωB97M-V": 152.1, "PBE0-D3(BJ)": 170.7, "r²SCAN-D4": 208.3, "ωB97M(2)": 187.5, "CCSD(T)": 183.6}, "agreement": "The 5 values agree on its sign. They span 56 kJ/mol, or 37% of ωB97M-V's.", "its_parts_kJ_per_mol": {"ωB97M-V electronic energy": 158.0, "spin–orbit shift": 0.0, "PBE0-D3(BJ) zero-point energy": -5.9, "heating to 298 K": 0.0}, "PBE0-D3(BJ)_entropy_at_298_K_J_per_mol_K": 133, "ωB97M-V_Gibbs_energy_at_1_bar_kJ_per_mol": {"298 K": 113, "500 K": 84, "700 K": 56}, "D3(BJ)_dispersion's_part_of_PBE0's_value_kJ_per_mol": 14.6}, "the_broken_bond_in_PBE0-D3(BJ)": {"ligand": "C2Me2", "binds": "by 2 of its 2 possible donor atoms", "distances_Å": {"Cu–C": [1.958, 1.958]}, "sum_of_those_bonds'_orders": 0.7, "ligand's_intrinsic_charge_e": -0.15, "ligand's_Bader_charge_e": -0.03, "electronic_energy_to_part_the_unrelaxed_fragments_kJ_per_mol": 216, "their_relaxation_afterwards_kJ_per_mol": {"the rest": -3, "the ligand": -36}}, "ceilings_on_the_rate": {"method": "A rough ceiling, as no path was searched: the equilibrium constant, times the rate at which the two products would rejoin if every collision of hard spheres 5 Å across did so, and at most kT/h. A barrier to rejoining, a change of spin or the need to line up makes the real rate lower, perhaps by powers of ten. It's the forward rate alone, in the high-pressure limit, so a small molecule at a reactor's pressure can be far slower, and a surface far faster. The rates aren't checked against measurements, and an error of 10 kJ/mol changes one 8-fold at 300 °C. The methods share their entropies, whose error can be tenfold too, and isn't in the spread.", "200 °C": {"log10_of_the_rate_per_s": {"ωB97M-V": 0.1, "PBE0-D3(BJ)": -1.9, "r²SCAN-D4": -6.1, "ωB97M(2)": -3.8, "CCSD(T)": -3.4}, "spread_across_methods_in_powers_of_ten": 6.2, "in_ωB97M-V": {"set_by": "the products' parting", "ΔH_kJ_per_mol": 150, "log10_of_the_prefactor_of_exp(−ΔH/RT)_per_s": 16.7}}, "300 °C": {"log10_of_the_rate_per_s": {"ωB97M-V": 3.0, "PBE0-D3(BJ)": 1.4, "r²SCAN-D4": -2.1, "ωB97M(2)": -0.2, "CCSD(T)": 0.2}, "spread_across_methods_in_powers_of_ten": 5.1, "in_ωB97M-V": {"set_by": "the products' parting", "ΔH_kJ_per_mol": 148, "log10_of_the_prefactor_of_exp(−ΔH/RT)_per_s": 16.6}}, "400 °C": {"log10_of_the_rate_per_s": {"ωB97M-V": 5.1, "PBE0-D3(BJ)": 3.7, "r²SCAN-D4": 0.7, "ωB97M(2)": 2.4, "CCSD(T)": 2.7}, "spread_across_methods_in_powers_of_ten": 4.4, "in_ωB97M-V": {"set_by": "the products' parting", "ΔH_kJ_per_mol": 147, "log10_of_the_prefactor_of_exp(−ΔH/RT)_per_s": 16.5}}}, "species": [{"species": "CuCp(C2Me2)", "name": "(2-butyne)(cyclopentadienyl)copper", "formula": "C9H11Cu", "spin": "singlet", "starts_relaxed": {"by the learned potential": 48, "by DFT, until clearly higher": 1}, "in_PBE0-D3(BJ)": {"bonds_to_the_centre": [{"ligand": "Cp", "count": 1, "binds": "by 5 of its 5 possible donor atoms", "distances_Å": {"Cu–C": [2.182, 2.19, 2.203, 2.21, 2.215]}, "sum_of_those_bonds'_orders": 0.5, "ligand's_intrinsic_charge_e": -0.81}, {"ligand": "C2Me2", "count": 1, "binds": "by 2 of its 2 possible donor atoms", "distances_Å": {"Cu–C": [1.958, 1.958]}, "sum_of_those_bonds'_orders": 0.7, "ligand's_intrinsic_charge_e": -0.15}], "angles_degrees": {"C2Me2–Cu–Cp": [179]}, "centre's_charge_e": {"intrinsic": 0.96, "Bader": 0.57}, "dipole_moment_D": 3.38, "highest_filled_level_eV": -5.37, "orbital_gap_eV": 5.04, "zero_point_energy_kJ_per_mol": 443.6, "entropy_at_298_K_J_per_mol_K": 458, "strongest_harmonic_infrared_bands_[cm⁻¹,km/mol]": [[786, 158], [1033, 33], [1045, 92], [2149, 56], [3046, 54]], "atoms_Å": "Cu 0.000 0.000 0.000; C -1.786 -1.097 -0.635; C -0.643 -1.773 -1.152; C 0.025 -0.894 -2.027; C -0.692 0.335 -2.042; C -1.831 0.193 -1.210; H -2.516 -1.517 0.041; H -0.352 -2.787 -0.922; H 0.926 -1.108 -2.581; H -0.444 1.204 -2.632; H -2.587 0.943 -1.034; C 0.542 -0.657 2.951; C 0.798 0.181 1.779; C 1.260 1.070 1.049; C 2.038 2.221 0.589; H 1.131 -0.310 3.804; H 0.805 -1.697 2.749; H -0.513 -0.632 3.224; H 2.658 2.611 1.400; H 2.688 1.943 -0.242; H 1.382 3.019 0.239"}}, {"species": "CuCp", "name": "(cyclopentadienyl)copper", "formula": "C5H5Cu", "spin": "singlet", "spins_tried": ["singlet", "triplet"], "starts_relaxed": {"by the learned potential": 30, "by DFT, until clearly higher": 2}, "in_PBE0-D3(BJ)": {"bonds_to_the_centre": [{"ligand": "Cp", "count": 1, "binds": "by 5 of its 5 possible donor atoms", "distances_Å": {"Cu–C": [2.158, 2.158, 2.158, 2.159, 2.159]}, "sum_of_those_bonds'_orders": 0.66, "ligand's_intrinsic_charge_e": -0.9}], "centre's_charge_e": {"intrinsic": 0.89, "Bader": 0.54}, "dipole_moment_D": 2.35, "highest_filled_level_eV": -5.68, "orbital_gap_eV": 3.53, "zero_point_energy_kJ_per_mol": 216.4, "entropy_at_298_K_J_per_mol_K": 303, "strongest_harmonic_infrared_bands_[cm⁻¹,km/mol]": [[305, 9], [762, 11], [784, 159], [1019, 61], [3254, 8]], "atoms_Å": "Cu 0.000 0.000 0.000; C 1.941 -0.126 0.936; C 1.049 -1.031 1.579; C 0.610 -1.978 0.611; C 1.230 -1.658 -0.630; C 2.053 -0.514 -0.429; H 2.477 0.681 1.412; H 0.791 -1.030 2.627; H -0.038 -2.820 0.797; H 1.134 -2.216 -1.549; H 2.689 -0.052 -1.169"}}, {"species": "butyne", "name": "2-butyne", "formula": "C4H6", "smiles": "CC#CC", "spin": "singlet"}], "notes_on_the_results": {"doubts": ["ωB97M-V's reaction energy is 31 kJ/mol below CCSD(T)'s 189 (both electronic), so the main value is unsure."]}, "run_times": ["search over shapes, conformers and spins, with the learned potential OrbMol-v2, 3 runs (10 to 21 atoms): 20 to 127 s each on 4 vCPUs (AMD EPYC).", "PBE0-D3(BJ) relaxations and vibrations, in the DFT code (21 atoms): 305 s on 8 vCPUs (AMD EPYC).", "single points in four functionals, with PBE0's charges and bond orders, in the DFT code (21 atoms): 179 s on 8 vCPUs (AMD EPYC).", "PBE0-D3(BJ) relaxations and vibrations, in the DFT code, 2 runs (10 to 11 atoms): 13 to 204 s each on 4 vCPUs (AMD EPYC).", "single points in four functionals, with PBE0's charges and bond orders, in the DFT code, 2 runs (10 to 11 atoms): 22 to 638 s each on 4 vCPUs (AMD EPYC).", "CCSD(T) in a triple-zeta basis, and MP2 in a quadruple-zeta one, in the DFT code (21 atoms): 846 s on 32 vCPUs (AMD EPYC).", "CCSD(T) in a triple-zeta basis, and MP2 in a quadruple-zeta one, in the DFT code (11 atoms): 72 s on 16 vCPUs (AMD EPYC).", "CCSD(T) in a triple-zeta basis, and MP2 in a quadruple-zeta one, in the DFT code (10 atoms): 13 s on 8 vCPUs (AMD EPYC).", "PBE0-D3(BJ) single points of the two unrelaxed fragments, in the DFT code (11 atoms): 26 s on 8 vCPUs (AMD EPYC)."]}